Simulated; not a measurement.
{"formula": "CaMnO3", "space_group": "Cmcm", "property": "band gap and magnetic moments under pressure", "method": {"name": "r²SCAN+U (U = 1.7 eV on Mn), from cells of slightly less and more volume with the shape and atoms relaxed, at 0 K", "program": "dft", "known_error": "In our tests of r²SCAN on nine mostly stiff crystals without moments, the gap's dE/d ln V was on average 1.0 eV from the measured one and its dE/dP 7 meV per GPa, though a soft crystal's error per GPa can be many times that, and those tests say nothing of a magnet's slopes."}, "notes": ["The remaining notes are on the crystal's structure and ground state.", "In our tests on oxides, the gap in r²SCAN with a U missed measured ones by 0.5 eV on average, and was about as often too wide as too narrow.", "r²SCAN+U can choose the wrong magnetic order, or give one to a crystal that really has none."], "caution": "Some of these results are doubtful; see the notes after them.", "values": {"gap_slope_with_pressure_meV_per_GPa": 30.5, "gap_slope_with_log_volume_eV": -5.92, "least_direct_gap_slope_with_log_volume_eV": -5.92, "log_moment_slope_with_log_volume": 0.52, "hydrostatic_bulk_modulus_GPa": 194}, "measured": ["Measured on CaMnO3 (orthorhombic perovskite, Pnma): bulk modulus 195 GPa (300 K, synchrotron powder XRD in diamond anvil cell).", "Measured on CaMnO3 (orthorhombic perovskite, Pnma): bulk modulus 171 GPa (powder, angle-dispersive XRD under pressure)."], "structure": {"cell": {"a": 7.403, "b": 7.466, "c": 7.461}, "sites": [["Ca", "4c", 0, 0.0133, 0.25], ["Ca", "4c", 0, 0.5148, 0.25], ["Mn", "8d", 0.25, 0.25, 0], ["O", "8e", 0.2088, 0, 0], ["O", "8f", 0, 0.2891, 0.0409], ["O", "8g", 0.208, 0.7483, 0.25]], "relaxed_in": "r²SCAN+U (U = 1.7 eV on Mn)", "starting_structure": "a calculated one from the Open Quantum Materials Database"}, "ground_state": {"method": "r²SCAN+U", "program": "dft", "energy_above_hull_meV_per_atom": 21, "band_gap_eV": 1.03, "magnetic_order": "antiferromagnetic"}, "notes_on_the_results": {"notes": ["With 2% less and more volume (steps of 0.02 in ln V), and the shape and atoms relaxed, in the same magnetic order, the pressure changes by +4.06 and −3.70 GPa, which is a bulk modulus of 194 GPa. Each 1% of volume changes a by 0.36%, b by 0.32% and c by 0.32%.", "The r²SCAN+U gap changes by +120 meV when squeezed and by −117 meV when stretched, so dE/d ln V is −5.92 eV and dE/dP is 30.5 meV per GPa.", "The gap stays direct, so the least direct gap has nearly the same slope.", "The integral of the spin density's size, which is 0.63 μB per atom, changes by −0.98% when squeezed and by +1.08% when stretched, so d ln m/d ln V is 0.52.", "A small strain leads to a lower energy, so the structure may be unstable, and these results are for it with its symmetry kept.", "The remaining notes are on the crystal's structure and ground state.", "Another structure of this formula, one from the Materials Project in space group Pnma, lies 9 meV per atom below the crystal."]}, "run_times": {"this_property": ["r²SCAN+U relaxation in a fixed cell, 6 runs (40 atoms, 96 k-points, spin-polarised): from 42 s (4 steps) to 91 s (3 steps) on 16 vCPUs, summing to 7.0 min.", "r²SCAN+U single point with band energies, 3 runs (40 atoms, 96 k-points, bands at 46 k-points, spin-polarised): 39 to 85 s each on 16 vCPUs (Intel Xeon), summing to 2.9 min.", "Together these used 2.6 vCPU-hours."]}}